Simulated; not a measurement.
{"material": "amorphous SiO₂/largely crystalline HfO₂ with an oxide layer of 50% V and 50% Zr", "family": "dipole layers between amorphous silica and largely crystalline hafnia", "design": {"dopant": "V", "codopant": "Zr", "share": 50}, "added_cations_1e14_per_cm2": {"V": 3.63, "Zr": 3.63}, "method": "Learned potentials made this structure. NEP89 quenched the two films, and PET-MAD relaxed them, and then, with every mass set to 25 u, melted the middle of the stack at 5000 K, held it at 3200 K for 4.5 ps, cooled it to 1400 K in 9 ps and then to 100 K, and relaxed it. r²SCAN at 500 eV (PAW, Γ point, dipole correction) then relaxed it for up to 12 steps, towards 0.12 eV/Å. Atoms tagged 0 stayed where the potentials put them, and those tagged 2 moved as one body. The undoped stacks' and crystalline oxides' values were calculated beforehand in the DFT code, with the same PAW files. A threshold shift is the vacuum step of a blank, which is the same stack with a layer of HfO₂, less this stack's.", "check_against_measurements": "This method missed its check: for six elements, differences between mean shifts were 0.32 V off, where 0.25 was allowed and predicting no change gives 0.44. That supports a large change's direction, and not its size. The other quantities are unchecked. No measured shift was compared for V. No measured shift was compared for Zr.", "limits": "There is no silicon channel, gate metal or fixed charge, and the layer was put at the interface by hand. The potentials have no explicit long-range electrostatics. PET-MAD's energies favour large dipoles more than r²SCAN's do, so it probably exaggerates differences between layers. The slab's free faces can set its gap. The melt's height is fixed by an assumed volume for each oxide, which the added thickness mostly repeats.", "note": "This is one small glass. Its step scatters from glass to glass by 0.6 to 1.2 V, depending on the layer, so only the mean of many is a prediction. A state's shares are as the DFT code divides it among the atoms, and another division would give other shares.", "zero_of_the_shifts": "The blank only adds HfO₂ to HfO₂, which should shift nothing, yet its vacuum step lies 0.26 ± 0.05 V from that of the stack with no layer, for an unknown cause. So the zero of these shifts is unsure by about that much, and those from the blank were mostly more negative than the measured ones. This layer's mean shift is negative from the blank and positive from the stack with no layer, so the calculation doesn't show which way it moves a threshold.", "threshold_shift_of_all_cells_V": {"mean": -0.211, "standard_error": 0.069, "cells": 127, "mean_from_the_stack_with_no_layer": 0.052}, "r2SCAN": {"vacuum_step_hafnia_less_silica_eV": -2.014, "slab_gap_eV": 2.315, "highest_filled_state_shares": {"O": 0.94, "Si": 0.0, "Hf": 0.05, "Zr": 0.0, "V": 0.0}, "lowest_empty_state_shares": {"O": 0.26, "Si": 0.0, "Hf": 0.02, "Zr": 0.01, "V": 0.7}, "threshold_shift_V": 0.185, "largest_force_left_eV_per_angstrom": 0.111, "dopants": {"V": {"effective_coordination_number": 3.74, "oxygen_bond_angstrom": 1.704, "share_of_its_oxygens_on_Si": 0.14, "share_of_its_oxygens_on_Hf": 0.57}, "Zr": {"effective_coordination_number": 4.74, "oxygen_bond_angstrom": 2.037, "share_of_its_oxygens_on_Si": 0.53, "share_of_its_oxygens_on_Hf": 0.37}}, "Si_O_Si_bridges": 41, "oxygens_on_one_Si": 14, "O_O_bonds": 0}, "structure_from_the_learned_potentials": {"cell_angstrom": [10.5, 10.5, 30.0], "elements": "O O Si O O Si O O O O Si Si O Si O O Si Si Si O Si O O O Si Si O O O O Si Si O O O O Si O O O O O Si O Si Si O Si O O O O Si O O O O O O O O Si O Si Si Si O O Si O O O O O Hf O O O O O O Hf Hf Hf Hf O Hf Hf O O O O O O O Hf O Hf O O O O O O Hf O Hf Hf O O Hf O Hf O O O O O Hf Hf Hf O O Hf O O O Hf O O O Hf Hf O O Hf O O O O Hf Hf O O O Zr O O V O V V O O O O O Zr Zr O O O V O Zr O O O O O", "tags": "10011100110111100111001010010100011010000001010000110001011001111111010121122121211112211111222221211221122211222122111111112222111221221211222211111111111111111111111111", "positions_angstrom": [[1.138, 6.263, 11.361], [4.109, 6.675, 7.603], [1.584, 4.051, 8.127], [8.727, 4.555, 14.931], [5.735, 6.546, 11.255], [1.282, 4.691, 11.195], [2.352, 7.379, 5.85], [8.678, 5.124, 7.744], [3.294, 1.992, 10.539], [7.964, 5.315, 10.882], [1.629, 8.667, 6.571], [8.474, 8.406, 17.169], [8.324, 1.404, 18.515], [1.787, 8.882, 9.762], [6.612, 0.961, 11.992], [1.655, 8.47, 8.197], [7.398, 9.168, 8.66], [3.094, 8.391, 12.319], [6.271, 10.145, 11.166], [5.736, 3.878, 11.085], [3.836, 0.393, 6.428], [2.869, 3.189, 7.659], [4.164, 7.376, 13.033], [0.127, 3.354, 7.962], [5.752, 7.412, 12.599], [7.943, 5.652, 6.38], [7.91, 9.407, 5.56], [0.423, 8.596, 10.615], [6.96, 10.434, 7.739], [4.902, 10.396, 10.304], [5.672, 6.67, 8.023], [6.789, 10.482, 6.119], [5.194, 10.15, 5.878], [2.185, 10.435, 9.747], [3.403, 9.818, 13.006], [5.534, 3.272, 6.785], [0.451, 7.605, 11.924], [0.074, 8.82, 6.083], [6.182, 8.06, 8.719], [6.534, 6.389, 6.692], [7.602, 4.289, 5.507], [2.514, 9.981, 6.176], [3.943, 3.288, 6.429], [6.097, 8.935, 12.222], [9.007, 8.393, 6.285], [1.093, 2.033, 14.318], [3.984, 0.674, 8.034], [2.973, 6.073, 6.597], [8.116, 2.613, 7.41], [3.692, 1.853, 5.674], [10.342, 4.122, 11.67], [1.679, 4.358, 9.691], [9.042, 3.619, 8.258], [3.614, 4.779, 5.775], [7.008, 1.477, 5.474], [1.571, 1.814, 12.796], [8.846, 6.849, 5.733], [2.482, 4.049, 12.063], [4.155, 2.235, 13.022], [8.65, 8.45, 7.884], [5.913, 5.393, 8.991], [3.634, 0.66, 9.64], [8.782, 3.205, 9.796], [8.793, 3.936, 11.249], [2.913, 2.466, 12.063], [6.357, 5.262, 10.542], [9.548, 7.416, 12.661], [8.06, 3.265, 12.5], [7.038, 2.917, 6.244], [7.509, 9.724, 10.163], [1.665, 5.462, 7.348], [2.988, 8.22, 10.699], [0.551, 5.995, 24.519], [9.955, 1.939, 14.412], [2.991, 4.1, 20.115], [8.191, 7.736, 22.511], [5.471, 0.741, 22.706], [3.081, 5.645, 15.592], [8.236, 2.484, 24.465], [2.558, 7.713, 18.566], [0.546, 2.495, 24.524], [8.684, 7.848, 20.291], [2.19, 7.728, 20.538], [5.236, 9.574, 17.249], [5.552, 7.722, 20.346], [0.544, 9.498, 24.526], [6.943, 4.235, 24.092], [0.133, 5.577, 19.224], [9.393, 9.622, 20.918], [9.781, 2.998, 16.837], [5.622, 4.115, 14.243], [4.074, 3.078, 16.326], [8.191, 4.233, 22.507], [8.235, 9.481, 24.471], [5.47, 4.24, 22.702], [1.693, 7.746, 24.097], [0.221, 0.743, 22.708], [3.258, 0.621, 20.241], [2.941, 7.752, 22.51], [1.089, 3.723, 19.423], [5.447, 5.486, 16.534], [8.191, 0.732, 22.512], [5.47, 7.744, 22.704], [7.021, 2.436, 20.743], [7.964, 0.684, 20.492], [0.218, 7.745, 22.71], [4.355, 2.491, 22.992], [6.942, 7.736, 24.095], [1.602, 9.005, 16.271], [9.362, 5.936, 20.866], [1.691, 0.745, 24.1], [8.24, 5.98, 24.466], [9.606, 2.49, 22.994], [4.017, 2.475, 20.987], [5.794, 2.489, 24.519], [2.987, 9.497, 24.47], [3.477, 10.332, 18.298], [4.103, 6.368, 20.859], [3.839, 6.648, 17.409], [10.251, 2.347, 18.836], [7.629, 4.321, 20.39], [4.286, 0.324, 15.908], [5.725, 1.077, 18.035], [2.992, 1.488, 17.111], [2.942, 4.244, 22.506], [2.992, 5.996, 24.461], [2.989, 2.499, 24.468], [9.608, 5.99, 22.993], [6.866, 6.233, 20.454], [9.623, 9.421, 17.687], [7.01, 9.218, 20.207], [9.604, 9.492, 22.997], [6.94, 0.736, 24.097], [1.631, 5.789, 20.552], [5.798, 5.989, 24.516], [4.359, 5.992, 22.988], [5.207, 7.814, 18.402], [0.22, 4.24, 22.708], [4.266, 9.377, 20.849], [1.713, 9.799, 20.222], [1.696, 4.243, 24.095], [4.354, 9.493, 22.995], [5.793, 9.489, 24.523], [2.941, 0.75, 22.513], [7.124, 9.259, 16.898], [1.053, 9.358, 18.126], [3.606, 5.056, 18.541], [1.402, 3.498, 15.06], [8.926, 2.961, 15.431], [9.116, 4.17, 19.078], [1.333, 5.168, 15.614], [4.613, 4.472, 15.521], [7.358, 2.306, 15.961], [1.901, 1.015, 15.289], [8.347, 7.307, 18.378], [0.448, 6.02, 14.56], [6.62, 3.629, 18.447], [8.689, 6.547, 14.224], [2.984, 9.6, 14.968], [3.056, 2.292, 18.909], [6.806, 6.853, 13.687], [1.597, 8.138, 12.983], [6.943, 2.181, 17.723], [0.767, 5.513, 17.188], [6.077, 2.742, 12.626], [4.22, 8.284, 16.04], [9.662, 1.947, 20.694], [0.234, 7.694, 19.537], [1.023, 0.995, 17.973], [8.864, 7.639, 15.793]]}, "structure_after_r2SCAN": {"cell_angstrom": [10.5, 10.5, 30.0], "elements": "O O Si O O Si O O O O Si Si O Si O O Si Si Si O Si O O O Si Si O O O O Si Si O O O O Si O O O O O Si O Si Si O Si O O O O Si O O O O O O O O Si O Si Si Si O O Si O O O O O Hf O O O O O O Hf Hf Hf Hf O Hf Hf O O O O O O O Hf O Hf O O O O O O Hf O Hf Hf O O Hf O Hf O O O O O Hf Hf Hf O O Hf O O O Hf O O O Hf Hf O O Hf O O O O Hf Hf O O O Zr O O V O V V O O O O O Zr Zr O O O V O Zr O O O O O", "tags": "10011100110111100111001010010100011010000001010000110001011001111111010121122121211112211111222221211221122211222122111111112222111221221211222211111111111111111111111111", "positions_angstrom": [[1.146, 6.329, 11.342], [4.109, 6.675, 7.603], [1.584, 4.051, 8.127], [8.839, 4.687, 14.785], [5.677, 6.436, 11.313], [1.304, 4.758, 11.181], [2.352, 7.379, 5.85], [8.678, 5.124, 7.744], [3.358, 2.066, 10.481], [7.966, 5.332, 10.916], [1.629, 8.667, 6.571], [8.64, 8.605, 17.039], [8.536, 1.552, 18.382], [1.808, 8.932, 9.732], [6.665, 0.905, 12.055], [1.655, 8.47, 8.197], [7.398, 9.168, 8.66], [3.11, 8.441, 12.257], [6.298, 10.145, 11.148], [5.822, 3.785, 11.02], [3.836, 0.393, 6.428], [2.869, 3.189, 7.659], [4.14, 7.425, 13.022], [0.127, 3.354, 7.962], [5.729, 7.4, 12.586], [7.943, 5.652, 6.38], [7.91, 9.407, 5.56], [0.434, 8.664, 10.564], [6.96, 10.434, 7.739], [4.945, 10.457, 10.295], [5.672, 6.67, 8.023], [6.789, 10.482, 6.119], [5.194, 10.15, 5.878], [2.22, 10.48, 9.763], [3.469, 9.889, 12.878], [5.534, 3.272, 6.785], [0.464, 7.687, 11.871], [0.074, 8.82, 6.083], [6.182, 8.06, 8.719], [6.534, 6.389, 6.692], [7.602, 4.289, 5.507], [2.514, 9.981, 6.176], [3.943, 3.288, 6.429], [6.089, 8.893, 12.137], [9.007, 8.393, 6.285], [1.204, 2.158, 14.211], [3.984, 0.674, 8.034], [2.973, 6.073, 6.597], [8.116, 2.613, 7.41], [3.692, 1.853, 5.674], [10.371, 4.187, 11.682], [1.674, 4.382, 9.684], [9.042, 3.619, 8.258], [3.614, 4.779, 5.775], [7.008, 1.477, 5.474], [1.64, 1.888, 12.686], [8.846, 6.849, 5.733], [2.545, 4.145, 12.02], [4.199, 2.321, 12.988], [8.65, 8.45, 7.884], [5.913, 5.393, 8.991], [3.668, 0.7, 9.631], [8.8, 3.234, 9.807], [8.827, 3.965, 11.258], [2.986, 2.563, 11.991], [6.366, 5.225, 10.535], [9.54, 7.523, 12.575], [8.124, 3.258, 12.513], [7.038, 2.917, 6.244], [7.54, 9.736, 10.154], [1.665, 5.462, 7.348], [3.008, 8.237, 10.646], [0.83, 6.179, 24.368], [10.073, 2.03, 14.317], [3.214, 4.252, 19.957], [8.47, 7.92, 22.359], [5.75, 0.925, 22.554], [3.217, 5.806, 15.452], [8.514, 2.668, 24.313], [2.771, 7.882, 18.424], [0.824, 2.679, 24.373], [8.945, 8.04, 20.148], [2.452, 7.88, 20.401], [5.416, 9.76, 17.092], [5.816, 7.902, 20.175], [0.823, 9.682, 24.374], [7.222, 4.42, 23.94], [0.373, 5.742, 19.09], [9.652, 9.816, 20.76], [9.904, 3.165, 16.696], [5.719, 4.246, 14.098], [4.203, 3.253, 16.206], [8.47, 4.418, 22.355], [8.514, 9.665, 24.319], [5.749, 4.425, 22.55], [1.972, 7.93, 23.945], [0.5, 0.927, 22.557], [3.503, 0.787, 20.102], [3.22, 7.936, 22.358], [1.312, 3.894, 19.246], [5.612, 5.638, 16.374], [8.47, 0.917, 22.361], [5.749, 7.928, 22.552], [7.267, 2.621, 20.62], [8.186, 0.862, 20.362], [0.497, 7.93, 22.558], [4.634, 2.676, 22.84], [7.22, 7.92, 23.943], [1.784, 9.146, 16.156], [9.608, 6.12, 20.723], [1.97, 0.93, 23.948], [8.519, 6.164, 24.314], [9.885, 2.674, 22.842], [4.292, 2.653, 20.834], [6.073, 2.673, 24.368], [3.266, 9.681, 24.318], [3.676, 10.498, 18.157], [4.347, 6.582, 20.703], [4.044, 6.831, 17.248], [10.454, 2.529, 18.686], [7.875, 4.503, 20.262], [4.454, 0.506, 15.767], [5.904, 1.254, 17.942], [3.167, 1.65, 16.981], [3.221, 4.428, 22.354], [3.271, 6.18, 24.309], [3.268, 2.683, 24.316], [9.887, 6.174, 22.841], [7.1, 6.395, 20.348], [9.831, 9.574, 17.548], [7.253, 9.413, 20.09], [9.883, 9.677, 22.845], [7.219, 0.92, 23.945], [1.872, 5.948, 20.422], [6.077, 6.174, 24.364], [4.638, 6.177, 22.836], [5.417, 7.992, 18.244], [0.499, 4.425, 22.556], [4.54, 9.56, 20.698], [1.972, 9.945, 20.104], [1.975, 4.427, 23.943], [4.633, 9.677, 22.843], [6.072, 9.673, 24.371], [3.22, 0.934, 22.361], [7.318, 9.502, 16.768], [1.256, 9.512, 18.016], [3.816, 5.243, 18.408], [1.513, 3.647, 14.893], [9.047, 3.093, 15.287], [9.348, 4.361, 18.94], [1.469, 5.319, 15.458], [4.738, 4.633, 15.379], [7.488, 2.432, 15.817], [2.045, 1.171, 15.187], [8.478, 7.526, 18.26], [0.55, 6.17, 14.442], [6.869, 3.786, 18.308], [8.712, 6.672, 14.142], [3.132, 9.768, 14.848], [3.248, 2.441, 18.79], [6.795, 6.924, 13.704], [1.606, 8.252, 12.912], [7.148, 2.327, 17.598], [0.94, 5.661, 17.041], [6.149, 2.714, 12.608], [4.406, 8.461, 15.896], [9.902, 2.14, 20.55], [0.461, 7.858, 19.382], [1.212, 1.153, 17.849], [8.981, 7.796, 15.675]]}, "run_times": ["melt and quench of 2 cells with the learned potential PET-MAD, 64 runs (170 atoms): 2,926 to 6,431 s each on 4 vCPUs (AMD EPYC, Intel Xeon).", "r²SCAN relaxation, 128 runs (170 atoms): 110 to 1,240 s each on 16 vCPUs (AMD EPYC, Intel Xeon).", "HSE06 single point, 3 runs (170 atoms): 637 to 2,384 s each on 16 vCPUs (AMD EPYC, Intel Xeon)."]}